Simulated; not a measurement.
{"formula": "La5YAs6", "space_group": "C2/m", "property": "relaxed structure and formation energy", "method": {"name": "r²SCAN+rVV10", "program": "dft"}, "notes": ["A learned potential took the relaxation's first steps, and DFT finished it. No distortion of lower symmetry was looked for, except any that an order of spins or orbitals brings, so the crystal may be unstable against one.", "The hull is built from a list of measured and predicted phases of these elements, in the same method. Most of those were relaxed by a learned potential and then loosely by DFT, which in a few left the potential's cell as it was.", "In our tests the cohesive energies of 22 transition metals missed by 0.4 eV per atom on average, and a compound carries its elements' errors in proportion.", "A label such as La1 counts that element's sites, in the structure's order.", "Our list of phases has no other structure of this formula, so none was compared."], "caution": "Some of these results are doubtful; see the notes after them.", "structure": {"cell": {"a": 7.492, "b": 12.977, "c": 7.492, "beta": 109.49}, "sites": [["La", "2a", 0, 0, 0], ["La", "4g", 0, 0.3325, 0], ["La", "4h", 0, 0.1664, 0.5], ["Y", "2d", 0, 0.5, 0.5], ["As", "4i", 0.2561, 0, 0.7461], ["As", "8j", 0.2448, 0.337, 0.7454]], "relaxed_in": "r²SCAN+rVV10", "before_relaxation": {"source": "a calculated one from the Alexandria database", "space_group": "C2/m", "cell": {"a": 7.51, "b": 13.009, "c": 7.51, "beta": 109.48}, "sites": [["La", "2a", 0, 0, 0], ["La", "4g", 0, 0.3325, 0], ["La", "4h", 0, 0.1663, 0.5], ["Y", "2d", 0, 0.5, 0.5], ["As", "4i", 0.2557, 0, 0.7464], ["As", "8j", 0.2451, 0.3367, 0.7456]]}}, "values": {"formation_energy_eV_per_atom": -1.821, "energy_above_hull_meV_per_atom": 13, "cohesive_energy_eV_per_atom": 5.48, "band_gap_eV": 0.0, "states_at_fermi_level_per_eV_per_atom": 0.03, "unenhanced_sommerfeld_coefficient_mJ_per_K2_per_mol_of_atoms": 0.07, "density_g_per_cm3": 5.96, "volume_Å3_per_atom": 28.61, "magnetic_order": "none", "dimensions_of_bonding": 3, "is_polar": false, "nearest_neighbours_Å": {"Y–As": 2.99, "La–As": 3.06}, "neighbours": {"La1": "6 As (4 at 3.06 and 2 at 3.12 Å) [LaAs₆ octahedron]", "La2": "6 As (4 at 3.06 and 2 at 3.11 Å) [LaAs₆ octahedron]", "La3": "6 As at 3.06 Å [LaAs₆ octahedron]", "Y": "6 As (4 at 2.99 and 2 at 3.00 Å) [YAs₆ octahedron]", "As1": "1 Y at 3.00 Å and 5 La (4 at 3.06 and 1 at 3.12 Å)", "As2": "1 Y at 2.99 Å and 5 La (4 at 3.06 and 1 at 3.11 Å)"}, "lowest_mixture_of_other_formulas": [{"formula": "LaAs", "space_group": "Fm-3m", "share_of_atoms": 0.833, "formation_energy_eV_per_atom": -1.834, "structure_is_from": "the Materials Project"}, {"formula": "YAs", "space_group": "Fm-3m", "share_of_atoms": 0.167, "formation_energy_eV_per_atom": -1.831, "structure_is_from": "the Materials Project"}], "energy_above_that_mixture_meV_per_atom": 13}, "notes_on_the_results": {"notes": ["The states at the Fermi level are averaged over about 0.1 eV. Its bands overlap so little that this average may be what gives it most of them, so they and the Sommerfeld coefficient are only rough.", "Through their 6 As, La1 and La2 each share edges with 10 La and 2 Y, and corners with 4 La (La–As–La 178°) and 2 Y. Through its 6 As, La3 shares edges with 9 La and 3 Y, and corners with 6 La (La–As–La 178°). Through its 6 As, Y shares edges with 12 La, and corners with 6 La.", "The formation energy is relative to double hcp La, hcp Y (ferromagnetic in r²SCAN+rVV10, unlike the real metal; the moments lower that metal by about 40 meV per Y atom) and grey As.", "The relaxed crystal is itself among the listed phases, one from Alexandria.", "No lower state came from starting with parallel spins.", "It has no gap, as the valence and conduction bands overlap, by at least 0.05 eV.", "Its bands, in r²SCAN+rVV10, touch or overlap only slightly, and that functional can close a real gap."], "on_the_method": {"known_error": "On compounds with a large volume per atom in our tests, it missed measured formation enthalpies by 0.06 eV per atom and volumes by 1.7% on average. Its competing phases and elements may have used any of our builds. Put on one zero, their energies agreed within 0.13 meV per atom in nine of ten, but about one magnetic run in fifty ended in another state."}}, "run_times": {"relaxation_and_ground_state": ["The learned potential PET-MAD, first guess at the structure, which DFT may not use (12 atoms): 10 s on 4 vCPUs (AMD EPYC).", "r²SCAN+rVV10 single point (12 atoms, 3×3×3 k-mesh, spin-polarised): 20 s on 4 vCPUs (AMD EPYC).", "r²SCAN+rVV10 single point, 4 runs (12 atoms): from 7 s (96 k-points, light settings) to 17 s (288 k-points) on 16 vCPUs (AMD EPYC), summing to 50 s.", "r²SCAN+rVV10 relaxation, 2 runs (12 atoms): 12 s (4×4×4 k-mesh, 4 steps) and 19 s (5×5×5 k-mesh, 3 steps) on 16 vCPUs (AMD EPYC).", "r²SCAN+rVV10 single point with band energies, 2 runs (12 atoms, 135 k-points): 10 s (bands at 28 k-points) and 25 s (bands at 211 k-points) on 16 vCPUs (AMD EPYC).", "Together these used 33 vCPU-minutes."]}}